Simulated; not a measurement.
{"formula": "TbCu4Ag", "space_group": "F-43m", "property": "surface energy and work function", "of": {"face": "(1 1 0)", "terminations": ["2 Cu, with TbCu2Ag at 1.25 Å beneath it as cut", "TbCu2Ag, with 2 Cu at 1.25 Å beneath it as cut"]}, "method": {"name": "r²SCAN on a slab", "program": "our DFT code", "known_error": "In our r²SCAN tests, work functions were 0.2 eV too low on average and up to 0.7 (37 faces of 16 crystals), and five elements' mean surface energies within 21% of measurement; compounds' are untested."}, "notes": ["The surface stress is rough: in our test on one face of a metal, it went from 0.8 to 1.9 N/m with the mesh and the thickness.", "The cut breaks 19.7 Cu–Ag (2.93 Å), 19.7 Tb–Cu (2.94 Å), 16.9 Cu–Cu (2.48 to 2.53 Å) and 5.6 Tb–Ag (3.07 Å) bonds per nm², for the two new faces together.", "The slab's two sides differ, so its energy and stress are their means, and any pair of numbers is in the order of the terminations.", "The slab is bare and stoichiometric. A learned potential (PET-OMat) chose its cut and starting positions, from which r²SCAN relaxed it, with its middle held. A reconstruction may have been missed, and no other thickness was tried.", "The remaining notes are on the crystal's structure and ground state.", "Tb is calculated as trivalent, with its 4f electrons held in the core, so their moment and levels are left out. Its PAW file is pslibrary's, regenerated with an added f projector that was set by agreement with VASP."], "structure": {"cell": {"a": 7.083}, "sites": [["Tb", "4a", 0, 0, 0], ["Cu", "16e", 0.6238, 0.6238, 0.6238], ["Ag", "4c", 0.25, 0.25, 0.25]], "relaxed_in": "r²SCAN", "starting_structure": "a calculated one from the Materials Project", "slab": {"atoms": 30, "thickness_A": 12.5, "surface_cell": {"a": 5.01, "b": 7.08, "gamma": 90.0}}}, "values": {"mean_surface_energy_J_per_m2": 1.63, "work_function_eV": [4.3, 3.3], "mean_tensile_surface_stress_averaged_over_directions_N_per_m": 1.0, "outer_atoms_move_out_from_slab_middle_A": [{"Cu": -0.13}, {"Tb": -0.06, "Cu": -0.12, "Ag": -0.2}]}, "ground_state": {"method": "r²SCAN", "program": "our DFT code", "energy_above_hull_meV_per_atom": 0, "magnetic_order_without_4f_moments": "none"}, "notes_on_the_results": {"notes": ["Another cut of this face gives 1.64 J/m²."]}, "run_times": {"this_property": ["The learned potential PET-OMat, first guess at the structure, which DFT may not use (6 atoms): 9 s on 4 vCPUs (Intel Xeon).", "The learned potential PET-OMat, screening and relaxations of candidate slabs, 3 runs (at most 112 atoms): from 34 s (1 face) to 2.2 min (7 faces) on 16 vCPUs, summing to 3.5 min.", "Our DFT code, r²SCAN relaxation in a fixed cell, 7 runs (cell with vacuum, 4 steps): from 27 s (24 atoms, 64 k-points) to 2.4 min (48 atoms, 32 k-points) on 16 vCPUs (Intel Xeon), summing to 9.4 min.", "Our DFT code, r²SCAN single point, 9 runs: from 29 s (24 atoms, 121 k-points, cell with vacuum) to 3.1 min (48 atoms, 66 k-points, cell with vacuum) on 16 vCPUs (Intel Xeon), summing to 13 min.", "Our DFT code, r²SCAN single point, 3 runs (6 atoms): from 88 s (2,299 k-points) to 2.8 min (1,936 k-points) on 4 vCPUs (Intel Xeon), summing to 7.0 min.", "Together these used 7.5 vCPU-hours.", "These runs were for 7 cuts of its faces together."]}}